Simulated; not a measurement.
{"formula": "YVS3", "space_group": "Pnma", "property": "magnetocrystalline anisotropy and orbital moments", "method": {"name": "r²SCAN with spin–orbit coupling, in the projected form, by second variation, without the spins' canting", "program": "dft", "known_error": "Our tests hardly cover such a crystal, and so don't give its error. r²SCAN has no unique form for spins that can tilt. On 60 random magnets with small cells, in the DFT code but with older PAW data and coarser k-meshes, the spin–orbit part in its multicollinear form, which we trust less, differed from the projected form's by a median of 21%, and had the other sign for 6."}, "notes": ["The anisotropy is for 0 K, and includes the dipolar energy. We haven't tested the orbital moments against measurements.", "An element's sites are numbered as they come in the structure.", "The remaining notes are on the crystal's structure and ground state.", "r²SCAN can choose the wrong magnetic order, or give one to a crystal that really has none."], "caution": "Some of these results are doubtful; see the notes after them.", "values": {"anisotropy_constant_MJ_per_m3": 0.03, "anisotropy_energy_meV_per_magnetic_atom": 0.018, "easy_axis": "c", "hard_axis": "a", "direction_is_clear_of_the_known_error": false, "spin_magnetisation_T": 0.24, "orbital_moments_μB": {"spins along c": {"V": -0.03}, "spins along b": {"V": -0.029}}}, "structure": {"cell": {"a": 6.804, "b": 9.085, "c": 6.239}, "sites": [["Y", "4c", 0.1023, 0.25, 0.4586], ["V", "4a", 0, 0, 0], ["S", "4c", 0.4697, 0.25, 0.6301], ["S", "8d", 0.1868, 0.56, 0.6747]], "relaxed_in": "r²SCAN", "starting_structure": "a calculated one from the Alexandria database"}, "ground_state": {"method": "r²SCAN", "program": "dft", "energy_above_hull_meV_per_atom": 31, "magnetic_order": "ferromagnetic"}, "notes_on_the_results": {"notes": ["These values may be far off, even in sign, since it is an insulator whose V has 2 of one spin's d orbitals, and none of the other's, over 80% full.", "Spin–orbit coupling is added to the collinear state by second variation. In r²SCAN the spin moments within atomic spheres are V 1.73, S1 −0.03 μB. Without spin–orbit coupling, and on a rough k-mesh, the gap is about 0.2 eV.", "The easiest direction comes out as c. Spins along b cost 0.0179 meV per magnetic atom more, and along a, the hardest, 0.0688. The barrier between the first two is K = 0.0297 MJ/m³, to within about 0.0011 from the k-points and their smearing. K is less than semilocal functionals usually miss by in an insulator, so which direction is easier isn't settled.", "In meV per magnetic atom, the energy along b less that along c is made of +0.0181 from spin–orbit coupling in second variation and −0.0002 from the dipolar fields between the atoms (without a sample's shape). Half the change in each element's spin–orbit energy is Y −0.0038, V +0.0181, S +0.0036. That splits what two elements cause together equally between them, and would add up to the first part if second order were exact.", "Orbital moments are means over a site's atoms, projected on orthogonalised (Löwdin) atomic orbitals, in second variation, and positive where parallel to the atom's spin.", "The anisotropy field 2|K|/M would be 0.309 T and the hardness 0.80, but no field, magnetic hardness or energy product is given as a value, since K's sign isn't settled.", "The dipolar part is summed over the spin density of the run without spin–orbit coupling. It leaves out each atom's field on itself, taking an atom to be all the points that lie nearest to it. With touching spheres as the atoms, it would be +0.0007 meV per magnetic atom, in place of −0.0002.", "In its projected form, r²SCAN sees the spin density only along the direction that is being tested, so a tilt of the spins away from that direction has no exchange field. Symmetry lets the spins cant when they lie along some of these directions. The projected form leaves out the energy of that canting, which can exceed the whole anisotropy, and reverse its sign. Second variation in the multicollinear form, which includes canting but can also give an ion a false anisotropy, above all one of spin ½, would make the whole energy along b less that along c +0.0341 meV per magnetic atom, in place of +0.0179.", "The finest k-mesh has 432 points, with a smearing of 0.05 eV. The directions are compared by their free energies at that smearing. The PAW data and the cutoff, of 429 eV, are the defaults of the DFT code.", "The remaining notes are on the crystal's structure and ground state.", "Calculated moments can open a gap as narrow as this crystal's in one that is really a metal, as r²SCAN's do in TaSe₂, though a real gap may also be wider."]}, "run_times": {"this_property": ["r²SCAN single point (20 atoms, 54 k-points, spin-polarised): 27 s on 4 vCPUs (Intel Xeon).", "NumPy and SciPy, dipolar sum over the spin density: 13 s on 4 vCPUs (Intel Xeon).", "r²SCAN single point with force-theorem magnetic anisotropy, continued from the converged state, 2 runs (20 atoms, 54 k-points, 432-point k-mesh for the non-self-consistent bands, spin-polarised): 4.3 to 4.7 min each on 4 vCPUs (Intel Xeon).", "Together these used 39 vCPU-minutes."]}}